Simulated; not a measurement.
{"formula": "PbCO3", "space_group": "Pnma", "property": "relaxed structure and ground state", "method": {"name": "LDA", "program": "dft", "in_general": "The crystal is relaxed with density functional theory in a plane-wave PAW code, using LDA, the local density approximation, with spin. DFT starts from a learned potential's guess (PET-MAD or PET-OMat) where that lies near the starting structure, and from the starting structure too where the guess goes far. A few collinear magnetic orders are tried wherever a moment survives, and the relaxation keeps the starting symmetry unless such an order lowers it. All this is at 0 K, for perfectly ordered crystals, without zero-point energy, spin–orbit coupling, a Hubbard U or long-range dispersion forces.", "caveats": ["Spin–orbit coupling, which is left out, may narrow this gap. In our tests on 186 insulators with lead, pooled over methods from PBE and r²SCAN to hybrids and G₀W₀, it took 0.3 eV off the gap in the median, and up to 1.4.", "Its PAW files were made for PBE, and in tests two programs' LDA formation energies typically differed by 0.01 eV per atom, and by 0.02 in oxides."]}, "structure": {"cell": {"a": 5.897, "b": 5.102, "c": 8.44}, "sites": [["Pb", "4c", 0.2452, 0.25, 0.0832], ["C", "4c", 0.0903, 0.25, 0.7418], ["O", "4c", 0.0992, 0.25, 0.5899], ["O", "8d", 0.0928, 0.0322, 0.8182]], "relaxed_in": "LDA", "starting_structure": "a measured one from the Crystallography Open Database", "before_relaxation": {"space_group": "Pnma", "cell": {"a": 6.141, "b": 5.179, "c": 8.492}, "sites": [["Pb", "4c", 0.2456, 0.25, 0.083], ["C", "4c", 0.0872, 0.25, 0.7378], ["O", "4c", 0.0965, 0.25, 0.587], ["O", "8d", 0.0889, 0.0356, 0.814]]}}, "values": {"volume_Å3_per_atom": 12.7, "density_g_per_cm3": 6.99, "formation_energy_eV_per_atom": -1.633, "band_gap_eV": 3.05, "least_direct_gap_eV": 3.14, "magnetic_order": "none"}, "measured": ["Measured at an unlisted temperature: a = 6.141 Å, b = 5.179 Å and c = 8.492 Å (Chevrier et al., Zeitschrift für Kristallographie, 1992; COD 9008411). The relaxed volume is 6.0% smaller. In the measured cell, the relaxed fractional coordinates put every atom within 0.05 Å of its measured place."], "notes_on_the_results": {"notes": ["Relaxed PbCO₃: space group Pnma, 20 atoms in the primitive cell, 12.70 Å³ per atom, 6.99 g/cm³", "Neighbours: Pb has 9 O at 2.55 to 2.71 Å. C has 3 O (1 at 1.28 and 2 at 1.29 Å). O1 has 1 C at 1.28 Å and 3 Pb (1 at 2.55 and 2 at 2.71 Å). O2 has 1 C at 1.29 Å and 3 Pb (1 at 2.60, 1 at 2.63 and 1 at 2.65 Å). The shortest Pb–C distance is 3.02 Å.", "Formation energy: −1.633 eV per atom, from fcc Pb (space group Fm-3m), graphite (space group P6_3/mmc) and O₂ molecules.", "Magnetism: no moments survive from a start with parallel spins.", "Band gap (LDA): 3.05 eV, indirect, from a point near k = (0, 0.25, 0) to Γ. The least direct gap is 3.14 eV, at Γ. Spin–orbit coupling, which is left out, may narrow this gap. In our tests on 186 insulators with lead, pooled over methods from PBE and r²SCAN to hybrids and G₀W₀, it took 0.3 eV off the gap in the median, and up to 1.4. Here k is in the reciprocal axes of the conventional cell."]}, "run_times": {"this_calculation": ["LDA single point (20 atoms, 36 k-points, spin-polarised): 11 s on 4 vCPUs (Intel Xeon).", "LDA relaxation (20 atoms, 36 k-points, 10 steps): 22 s on 4 vCPUs (Intel Xeon).", "LDA relaxation (20 atoms, 180 k-points, 2 steps): 5 s on 16 vCPUs (AMD EPYC).", "LDA single point with band energies, 2 runs (20 atoms, 36 k-points): 10 s (bands at 11 k-points) and 20 s (bands at 71 k-points) on 4 vCPUs (Intel Xeon).", "Together these used 5.5 vCPU-minutes."]}}